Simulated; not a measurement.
{"material": "amorphous SiO₂/largely crystalline HfO₂ with an oxide layer of 50% Gd and 50% Tm", "family": "dipole layers between amorphous silica and largely crystalline hafnia", "design": {"dopant": "Tm", "codopant": "Gd", "share": 50}, "added_cations_1e14_per_cm2": {"Gd": 3.63, "Tm": 3.63}, "method": "Learned potentials made this structure. NEP89 quenched the two films, and PET-MAD relaxed them, and then, with every mass set to 25 u, melted the middle of the stack at 5000 K, held it at 3200 K for 4.5 ps, cooled it to 1400 K in 9 ps and then to 100 K, and relaxed it. r²SCAN in VASP at 420 eV (PAW, Γ point, dipole correction) then relaxed it for up to 12 steps, towards 0.12 eV/Å. Atoms tagged 0 stayed where the potentials put them, and those tagged 2 moved as one body. A threshold shift is the vacuum step of a blank, which is the same stack with a layer of HfO₂, less this stack's. The learned potential is poor for open 4f shells, so it melted Y in place of Gd, and only the DFT relaxation tells the two apart. There Gd is trivalent, with its 4f electrons held in the core, so their levels are left out of the gap. The learned potential is poor for open 4f shells, so it melted Lu in place of Tm, and only the DFT relaxation tells the two apart. There Tm is trivalent, with its 4f electrons held in the core, so their levels are left out of the gap. Our DFT code has no PAW file of Eu, Gd or Yb with 4f in the core, so VASP calculated these cells. The undoped ones are our DFT code's.", "check_against_measurements": "This method missed its check: for six elements, differences between mean shifts were 0.32 V off, where 0.25 was allowed and predicting no change gives 0.44. That supports a large change's direction, and not its size. The other quantities are unchecked. Measured with Gd alone, in other stacks: about −0.35 V from a cap of unknown dose, though +0.11 V without the gate's silicon overlayer (Caraveo-Frescas et al., Applied Physics Letters, 2012). No measured shift was compared for Tm.", "limits": "There is no silicon channel, gate metal or fixed charge, and the layer was put at the interface by hand. The potentials have no explicit long-range electrostatics. PET-MAD's energies favour large dipoles more than r²SCAN's do, so it probably exaggerates differences between layers. The slab's free faces can set its gap. The melt's height is fixed by an assumed volume for each oxide, which the added thickness mostly repeats.", "note": "This is one small glass. Its step scatters from glass to glass by 0.6 to 1.2 V, depending on the layer, so only the mean of many is a prediction. A state's shares are of its weight inside VASP's PAW spheres, and another division would give other shares.", "caution": "Some of these results are doubtful; see the notes after them.", "zero_of_the_shifts": "The blank only adds HfO₂ to HfO₂, which should shift nothing, yet its vacuum step lies 0.26 ± 0.05 V from that of the stack with no layer, for an unknown cause. So the zero of these shifts is unsure by about that much, and those from the blank were mostly more negative than the measured ones.", "threshold_shift_of_all_cells_V": {"mean": -0.281, "standard_error": 0.082, "cells": 128, "mean_from_the_stack_with_no_layer": -0.016}, "r2SCAN": {"vacuum_step_hafnia_less_silica_eV": -1.615, "slab_gap_eV": 3.812, "highest_filled_state_shares": {"O": 0.88, "Si": 0.0, "Hf": 0.03, "Tm": 0.08, "Gd": 0.01}, "lowest_empty_state_shares": {"O": 0.16, "Si": 0.0, "Hf": 0.83, "Tm": 0.0, "Gd": 0.01}, "threshold_shift_V": 0.512, "largest_force_left_eV_per_angstrom": 0.134, "dopants": {"Gd": {"effective_coordination_number": 5.35, "oxygen_bond_angstrom": 2.307, "share_of_its_oxygens_on_Si": 0.22, "share_of_its_oxygens_on_Hf": 0.87}, "Tm": {"effective_coordination_number": 4.74, "oxygen_bond_angstrom": 2.215, "share_of_its_oxygens_on_Si": 0.2, "share_of_its_oxygens_on_Hf": 0.8}}, "Si_O_Si_bridges": 44, "oxygens_on_one_Si": 8, "O_O_bonds": 0}, "structure_from_the_learned_potentials": {"cell_angstrom": [10.5, 10.5, 29.0], "elements": "O Si O Si O O Si Si O Si O Si O O O O Si O O O O Si Si O O O Si O O O O O Si O O O O Si O O O O Si O O Si Si Si O O O Si O O Si O O O O O O Si Si O O O O O Si Si Si Si O O O O O Hf O Hf O Hf O O O O Hf O O O Hf O O O Hf Hf O O O O O Hf O O O Hf O O O O O Hf Hf Hf Hf Hf Hf O O Hf O O O O Hf Hf O Hf O O Hf O Hf O O O O Hf Hf Hf O O O O O Tm Gd Tm O O O O O Tm O O Tm Gd Gd Gd O O O O", "tags": "11000111100000111010100001100110101010001001010000001100100111111111110012121112111122121221121111122122122212211212212221221212222211112212121111111111111111111111", "positions_angstrom": [[1.865, 10.418, 13.181], [6.627, 2.485, 11.069], [5.775, 4.204, 5.462], [0.482, 7.724, 6.105], [7.397, 4.171, 7.472], [5.043, 2.145, 11.001], [5.379, 9.404, 10.755], [1.59, 7.118, 12.134], [6.853, 3.655, 12.17], [7.151, 4.893, 6.025], [1.87, 5.605, 8.341], [2.647, 4.184, 8.351], [4.549, 8.046, 6.363], [10.038, 4.964, 7.337], [7.031, 2.779, 9.54], [8.74, 5.535, 12.137], [6.3, 6.817, 9.727], [0.224, 9.252, 5.561], [7.715, 7.609, 9.514], [6.677, 8.81, 7.476], [5.534, 9.934, 12.235], [1.114, 0.074, 6.014], [10.056, 5.0, 5.706], [2.691, 8.866, 8.266], [0.391, 0.531, 7.382], [3.076, 3.767, 9.92], [3.603, 2.957, 11.301], [0.072, 7.45, 7.681], [1.223, 1.496, 5.232], [10.062, 5.744, 9.782], [10.407, 0.996, 12.104], [8.544, 4.627, 5.201], [2.514, 9.047, 9.876], [0.797, 4.043, 5.225], [2.403, 1.875, 11.45], [3.434, 2.932, 5.516], [6.615, 9.975, 9.823], [5.918, 7.465, 6.994], [4.088, 4.281, 7.616], [10.306, 6.548, 5.223], [7.214, 10.162, 14.166], [8.363, 1.619, 7.567], [0.286, 5.98, 8.361], [9.89, 3.435, 11.171], [2.669, 10.062, 6.067], [7.123, 5.233, 12.026], [9.507, 0.617, 8.189], [7.537, 9.067, 8.822], [5.611, 6.534, 8.286], [2.092, 7.518, 6.053], [8.942, 9.605, 8.294], [4.738, 3.371, 6.419], [7.904, 1.517, 11.515], [9.794, 1.293, 9.628], [7.131, 2.637, 7.956], [1.788, 3.089, 7.479], [0.934, 5.588, 11.939], [5.706, 2.26, 7.19], [6.842, 6.506, 6.057], [5.417, 7.777, 10.688], [3.917, 9.785, 10.25], [9.444, 1.872, 11.083], [5.626, 10.286, 13.805], [6.555, 5.482, 10.539], [3.842, 3.662, 12.737], [2.092, 7.671, 10.625], [4.985, 9.02, 14.708], [1.441, 10.144, 10.445], [1.523, 0.599, 11.765], [10.067, 5.066, 11.262], [1.808, 2.898, 5.841], [3.081, 8.616, 6.701], [3.958, 5.151, 15.277], [2.028, 9.022, 23.795], [4.744, 2.485, 16.742], [5.528, 9.02, 23.791], [2.411, 2.399, 19.243], [6.989, 9.016, 15.933], [9.198, 6.336, 16.45], [3.779, 2.622, 23.357], [10.441, 6.961, 18.776], [7.269, 3.145, 19.762], [5.568, 10.04, 20.1], [1.02, 9.371, 15.482], [3.781, 4.092, 21.966], [7.28, 4.091, 21.975], [1.868, 5.916, 18.323], [2.037, 6.579, 23.739], [6.366, 6.987, 16.027], [0.278, 4.095, 21.978], [7.278, 2.618, 23.361], [9.009, 9.541, 20.186], [1.97, 4.861, 20.218], [9.028, 6.578, 23.746], [0.014, 8.04, 16.652], [9.054, 5.516, 18.293], [5.704, 4.78, 20.11], [7.577, 9.307, 18.012], [1.574, 6.812, 16.612], [2.032, 3.771, 23.787], [7.282, 1.366, 21.775], [3.759, 3.678, 19.776], [3.786, 6.62, 21.781], [0.271, 1.369, 21.78], [1.952, 9.996, 20.212], [5.531, 5.209, 22.263], [0.276, 9.34, 21.981], [7.281, 6.618, 21.784], [6.492, 6.078, 13.25], [3.777, 9.34, 21.974], [9.026, 3.769, 23.795], [8.924, 0.405, 18.414], [3.746, 9.107, 19.542], [3.78, 7.871, 23.368], [0.473, 8.637, 19.886], [0.278, 7.874, 23.374], [9.028, 5.21, 22.271], [0.39, 4.325, 17.936], [5.53, 1.326, 23.727], [7.278, 7.87, 23.371], [3.777, 1.365, 21.775], [7.427, 4.187, 17.911], [7.28, 9.338, 21.977], [5.53, 6.576, 23.74], [4.263, 3.309, 14.809], [0.277, 2.622, 23.365], [8.942, 8.762, 15.477], [5.529, 10.454, 22.258], [0.28, 6.621, 21.789], [9.026, 9.021, 23.799], [2.027, 10.457, 22.264], [5.526, 3.768, 23.788], [7.052, 8.482, 19.771], [5.314, 2.363, 19.623], [0.046, 9.514, 18.124], [5.219, 7.721, 19.124], [2.026, 1.33, 23.732], [9.027, 10.458, 22.265], [5.188, 1.085, 17.978], [2.031, 5.211, 22.265], [3.674, 5.018, 18.243], [9.024, 1.327, 23.738], [9.05, 3.706, 15.372], [3.78, 10.117, 17.848], [2.896, 7.097, 13.056], [7.762, 5.427, 15.021], [5.706, 5.878, 18.033], [7.431, 2.428, 16.205], [2.247, 2.282, 15.345], [0.338, 7.995, 12.698], [7.631, 6.765, 18.939], [9.138, 1.908, 19.714], [8.982, 4.539, 20.136], [0.349, 2.998, 16.177], [7.21, 1.614, 18.307], [6.308, 0.351, 16.436], [4.576, 6.799, 14.199], [10.191, 9.624, 13.776], [2.824, 0.164, 15.173], [0.483, 3.055, 19.937], [9.549, 1.443, 16.82], [6.316, 3.802, 15.049], [2.306, 7.649, 19.328], [4.709, 1.079, 14.166]]}, "structure_after_r2SCAN": {"cell_angstrom": [10.5, 10.5, 29.0], "elements": "O Si O Si O O Si Si O Si O Si O O O O Si O O O O Si Si O O O Si O O O O O Si O O O O Si O O O O Si O O Si Si Si O O O Si O O Si O O O O O O Si Si O O O O O Si Si Si Si O O O O O Hf O Hf O Hf O O O O Hf O O O Hf O O O Hf Hf O O O O O Hf O O O Hf O O O O O Hf Hf Hf Hf Hf Hf O O Hf O O O O Hf Hf O Hf O O Hf O Hf O O O O Hf Hf Hf O O O O O Tm Gd Tm O O O O O Tm O O Tm Gd Gd Gd O O O O", "tags": "11000111100000111010100001100110101010001001010000001100100111111111110012121112111122121221121111122122122212211212212221221212222211112212121111111111111111111111", "positions_angstrom": [[1.933, 10.346, 13.105], [6.635, 2.38, 11.041], [5.775, 4.204, 5.462], [0.482, 7.724, 6.105], [7.397, 4.171, 7.472], [5.046, 2.081, 10.951], [5.402, 9.37, 10.739], [1.609, 7.048, 12.085], [6.865, 3.584, 12.101], [7.151, 4.893, 6.025], [1.87, 5.605, 8.341], [2.647, 4.184, 8.351], [4.549, 8.046, 6.363], [10.038, 4.964, 7.337], [7.062, 2.73, 9.538], [8.749, 5.435, 12.131], [6.333, 6.799, 9.705], [0.224, 9.252, 5.561], [7.738, 7.608, 9.504], [6.677, 8.81, 7.476], [5.704, 9.98, 12.156], [1.114, 0.074, 6.014], [10.056, 5.0, 5.706], [2.691, 8.866, 8.266], [0.391, 0.531, 7.382], [3.085, 3.759, 9.911], [3.62, 2.913, 11.258], [0.072, 7.45, 7.681], [1.223, 1.496, 5.232], [10.072, 5.724, 9.788], [10.452, 0.973, 12.09], [8.544, 4.627, 5.201], [2.512, 8.989, 9.871], [0.797, 4.043, 5.225], [2.414, 1.839, 11.388], [3.434, 2.932, 5.516], [6.589, 9.976, 9.773], [5.918, 7.465, 6.994], [4.088, 4.281, 7.616], [10.306, 6.548, 5.223], [7.418, 10.143, 14.079], [8.363, 1.619, 7.567], [0.286, 5.98, 8.361], [9.91, 3.389, 11.149], [2.669, 10.062, 6.067], [7.133, 5.146, 11.889], [9.507, 0.617, 8.189], [7.537, 9.067, 8.822], [5.611, 6.534, 8.286], [2.092, 7.518, 6.053], [8.942, 9.605, 8.294], [4.738, 3.371, 6.419], [7.928, 1.447, 11.511], [9.813, 1.264, 9.629], [7.131, 2.637, 7.956], [1.788, 3.089, 7.479], [0.959, 5.503, 11.943], [5.706, 2.26, 7.19], [6.842, 6.506, 6.057], [5.474, 7.737, 10.712], [3.907, 9.704, 10.313], [9.464, 1.829, 11.082], [5.814, 10.241, 13.733], [6.633, 5.405, 10.396], [3.881, 3.594, 12.707], [2.115, 7.587, 10.579], [5.149, 8.888, 14.478], [1.434, 10.087, 10.413], [1.556, 0.552, 11.719], [10.097, 5.009, 11.246], [1.808, 2.898, 5.841], [3.081, 8.616, 6.701], [4.15, 4.994, 15.273], [2.159, 8.63, 23.412], [4.86, 2.248, 16.634], [5.659, 8.628, 23.408], [2.638, 2.028, 18.869], [7.09, 8.735, 15.711], [9.34, 5.941, 16.116], [3.91, 2.231, 22.975], [10.552, 6.62, 18.422], [7.417, 2.788, 19.428], [5.659, 9.684, 19.728], [1.109, 9.127, 15.304], [3.912, 3.7, 21.584], [7.412, 3.699, 21.593], [1.967, 5.57, 17.975], [2.168, 6.188, 23.357], [6.48, 6.784, 15.721], [0.409, 3.703, 21.596], [7.409, 2.226, 22.979], [9.126, 9.221, 19.842], [2.11, 4.486, 19.856], [9.159, 6.186, 23.364], [0.124, 7.696, 16.342], [9.158, 5.169, 17.979], [5.822, 4.448, 19.74], [7.689, 8.98, 17.7], [1.692, 6.492, 16.285], [2.163, 3.379, 23.404], [7.414, 0.974, 21.393], [3.927, 3.367, 19.413], [3.918, 6.229, 21.398], [0.402, 0.977, 21.398], [2.074, 9.62, 19.854], [5.662, 4.818, 21.881], [0.407, 8.949, 21.599], [7.412, 6.227, 21.402], [6.476, 5.977, 13.082], [3.908, 8.949, 21.592], [9.158, 3.378, 23.412], [9.031, 0.064, 18.096], [3.851, 8.716, 19.194], [3.911, 7.48, 22.985], [0.587, 8.28, 19.533], [0.409, 7.482, 22.992], [9.16, 4.819, 21.888], [0.494, 3.99, 17.587], [5.661, 0.935, 23.344], [7.41, 7.479, 22.989], [3.908, 0.974, 21.393], [7.612, 3.803, 17.584], [7.412, 8.946, 21.594], [5.661, 6.185, 23.358], [4.334, 3.132, 14.74], [0.408, 2.231, 22.982], [9.02, 8.434, 15.257], [5.66, 10.062, 21.875], [0.412, 6.23, 21.407], [9.158, 8.63, 23.416], [2.158, 10.066, 21.881], [5.657, 3.377, 23.405], [7.137, 8.088, 19.404], [5.491, 2.031, 19.417], [0.134, 9.164, 17.807], [5.336, 7.368, 18.72], [2.158, 0.939, 23.349], [9.158, 10.066, 21.882], [5.266, 0.76, 17.807], [2.163, 4.819, 21.882], [3.758, 4.716, 17.928], [9.156, 0.936, 23.356], [9.106, 3.296, 14.922], [3.845, 9.791, 17.549], [2.899, 7.024, 13.027], [7.947, 5.104, 14.668], [5.795, 5.471, 17.512], [7.47, 2.054, 15.876], [2.411, 2.084, 15.159], [0.338, 7.932, 12.565], [7.744, 6.423, 18.556], [9.26, 1.566, 19.365], [9.118, 4.211, 19.8], [0.403, 2.712, 15.814], [7.31, 1.244, 18.009], [6.264, 0.001, 16.241], [4.644, 6.634, 14.082], [10.18, 9.566, 13.683], [2.975, -0.098, 15.096], [0.664, 2.664, 19.552], [9.653, 1.101, 16.485], [6.395, 3.628, 14.949], [2.408, 7.287, 18.986], [4.907, 1.036, 14.092]]}, "notes_on_the_results": {"known_limit": "Where our DFT code holds a lanthanide's 4f shell in the core, it uses pslibrary's PAW files with an added f projector. That projector was set by agreement with VASP, so a repeat in VASP isn't wholly independent. "}, "run_times": ["melt and quench of 2 cells with the learned potential PET-MAD, 64 runs (164 atoms): 3,252 to 5,712 s each on 4 vCPUs (AMD EPYC, Intel Xeon).", "r²SCAN relaxation in VASP, 128 runs (164 atoms): 1,380 to 11,804 s each on 16 vCPUs (AMD EPYC, Intel Xeon).", "HSE06 single point in VASP, 4 runs (164 atoms): 1,364 to 2,276 s each on 16 vCPUs (AMD EPYC)."]}